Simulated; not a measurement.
{"subject": "Diffusion of one Zr adatom on Ag(110)", "series": ["Adatoms on Ag(110), in which the adatom changes", "Zr adatoms on metals' fcc (110) faces, in which the substrate's metal changes"], "substrate": "The cell has Ag₈₄ and one adatom, in 11.53 × 12.23 Å at 90°, and is 24.1 Å high. It was cut from the fcc crystal (a = 4.077 Å in r²SCAN+rVV10), with close-packed rows along x, and its lowest 36 atoms are held. The clean slab was relaxed in each semilocal method, also from one random shake, which found nothing lower by over 0.02 eV. No other reconstruction was tried, whatever the real face does.", "method": {"r²SCAN+rVV10": "Plane-wave PAW in the DFT code, with a cutoff of 450 eV (the middle of a smooth one), 3 × 3 k-points centred on Γ, Gaussian smearing of 0.15 eV extrapolated to zero, and a dipole correction. Spin is collinear, with a free moment. Each site and saddle is converged to 0.03 eV/Å on DFT's own forces, and each saddle's DFT curvature along its path is negative or nearly zero, unless a doubt says otherwise. Forces had an SCF tolerance of 1e-6 eV an atom, which is looser than the default. Each energy had the default, and the program's search for lower electronic states.", "PBEsol": "Converged in the same way at its own lattice constant (-0.6%), with a cutoff of 420 eV. Its points began at r²SCAN+rVV10's, and it had no search of its own for other sites or paths.", "RPBE": "Converged in the same way at its own lattice constant (+3.3%), with a cutoff of 420 eV. Its points began at r²SCAN+rVV10's, and it had no search of its own for other sites or paths.", "search": "The learned potential PET-MAD-S v1.6.0, corrected to this case's 18 r²SCAN+rVV10 points, proposed the structures. From 7 unlike places it found 1 site and traced 4 paths between sites, and 2 exchanges with one surface atom, of which DFT followed the lowest if it came within about 0.6 eV of the hops. Every energy here is DFT's, but which sites a saddle joins, and the stability of each point in other directions, rest on that corrected potential.", "left_out": "The energies have no zero-point or thermal part, and no spin–orbit coupling. The cell is neutral, and the surface has no defects but those named."}, "known_errors": ["Against 87 measured barriers on flat faces, mostly of metals, r²SCAN+rVV10's median error is 26% (0.08 eV), more often too high than too low, which misses our mark of 20%. Between cases that share an adatom or a substrate and differ by over 0.1 eV, it has the right order in 169 of 186 pairs, with a mean error of 47% of the mean difference. The measurements have errors too, and those of different laboratories sometimes differ severalfold. On the 67 that all three have, the median errors are 25% in r²SCAN+rVV10, 26% in PBEsol and 19% in RPBE.", "Against 26 measured adsorption energies of metal atoms, nearly all on metals, r²SCAN+rVV10's median error is 26% (0.53 eV; always guessing the measured median gives 15%), and it binds too strongly in 21. That misses our mark of 10%.", "A harder search from other starts, begun on another potential, was made for 24 random cases of this sort. It changed none of 31 barriers by over 0.03 eV, and 2 more had a value in only one of the searches. Rearranged structures are only met by chance, and it met one over 0.1 eV below the usual search's lowest in 1 of those cases. In one its lowest site was 1.6 eV (20%) higher.", "In 15 random cases on flat metals, two more layers with a finer k-mesh and more vacuum changed barriers by a mean of 0.01 eV (2% of their mean size) and at most 0.03 eV, and adsorption energies by a mean of 0.04 eV (1% or less of their mean size) and at most 0.14 eV. In 1 case the larger cell gave no barrier. In one more the two cells' lowest sites were unlike structures, 2.8 eV apart.", "In 11 random cases on flat metals, a wider cell changed barriers by a mean of 0.01 eV (3% of their mean size) and at most 0.07 eV, and adsorption energies by a mean of 0.04 eV (1% of their mean size) and at most 0.11 eV. In one more the two cells' lowest sites were unlike structures, 1.1 eV apart."], "meanings": "An adsorption energy is from the clean slab and the free atom, and is negative where the atom binds. A barrier for hopping is the highest saddle on the lowest route that was found from the adatom's lowest site to a copy of it, less that site's energy. A structure counts as rearranged, and not as a site, if an atom of the slab has left its place, or if the adatom lies over 2 Å below where it would touch the slab from above (by covalent radii). In an exchange the adatom takes a surface atom's place, and that atom becomes the adatom. Its barrier also counts from the lowest site.", "doubts": ["Some of these results are doubtful; see the notes after them."], "energies_eV": {"barrier for hopping, in any other direction": {"r²SCAN+rVV10": 1.623, "PBEsol": 1.859, "RPBE": 1.535}, "barrier for exchange with a surface atom": {"r²SCAN+rVV10": 0.19, "PBEsol": 0.071, "RPBE": 0.069}, "adsorption energy": {"r²SCAN+rVV10": -3.898, "PBEsol": -4.687, "RPBE": -3.375}, "adsorption energy in the rearranged structure": {"r²SCAN+rVV10": -4.56}}, "not_found": ["The barrier for hopping in the easiest direction isn't given in r²SCAN+rVV10, PBEsol and RPBE, as r²SCAN+rVV10's lowest route shares its saddle with a downhill exchange, so the atom may be trapped on the way. That route's top lies 0.19, 0.07 and 0.07 eV above the site."], "agreement_between_methods": ["The adsorption energy spans 1.312 eV among these 3 methods, or 33% of their mean size.", "They agree on the sign of each energy that more than one of them gives."], "rates_per_second": {"about": "At 25, 100, 250 and 400 °C, for crossing one copy of that saddle from the site that its barrier counts from, by transition-state theory with no tunnelling or recrossing. Every method takes r²SCAN+rVV10's prefactors, which treat the adatom alone, on a held slab, as a quantum harmonic oscillator. The prefactors haven't been checked against measurements, and an error of 0.1 eV in a barrier changes a rate 49-fold at 25 °C and 5.6-fold at 400 °C.", "hopping, in any other direction": {"prefactor": "3.4e12, 3.4e12, 3.4e12, 3.4e12 (from vibrations of 2.3, 3.7 and 4.0 THz at the site, and 2.6 and 3.8 THz across the saddle)", "r²SCAN+rVV10": "1.3e-15, 4.1e-10, 7.9e-4, 2.4e0", "PBEsol": "1.3e-19, 2.7e-13, 4.2e-6, 4.1e-2", "RPBE": "3.9e-14, 6.3e-9, 5.6e-3, 1.1e1", "fastest_over_slowest": "3.0e5, 2.4e4, 1.3e3, 2.7e2"}, "exchange with a surface atom": {"prefactor": "3.4e12, 3.4e12, 3.4e12, 3.4e12 (assumed to be that for hopping in any other direction, so these rates may be tenfold off or more)", "note": "The barrier is under 3 kT from 25 °C in PBEsol and RPBE. The motion is then no longer by separate hops, and the rate is only a scale.", "r²SCAN+rVV10": "2.1e9, 9.3e9, 5.0e10, 1.3e11", "PBEsol": "2.2e11, 3.8e11, 7.0e11, 1.0e12", "RPBE": "2.3e11, 4.0e11, 7.4e11, 1.0e12", "fastest_over_slowest": "1.1e2, 43, 15, 8.1"}}, "routes_in_r²SCAN+rVV10": {"barrier for hopping, in any other direction": "The route runs across the close-packed rows. On the corrected potential the route has 1 move, of 4.1 Å, and advances by (0.0, -4.1) Å.", "barrier for exchange with a surface atom": "On the corrected potential the Ag atom that is pushed out ends 5.1 Å from where the adatom was, across the close-packed rows."}, "sites_and_saddles_in_r²SCAN+rVV10": {"lowest site": {"place": "a hollow of the trough", "nearest_neighbours_A": "1 Ag at 2.78, 4 Ag at 2.86", "height_over_the_clean_slab's_outermost_atom_A": 1.29, "most_displaced_atom_of_the_slab": "Ag, by 0.17 Å", "adatom's_Bader_charge_e": 1.16, "adatom's_Hirshfeld_moment_muB": 1.42, "cell's_moment_muB": 1.83, "change_in_the_work_function_eV": -0.42, "atoms_around_the_adatom_A": "Zr 0.00 0.00 0.00; Ag -0.01 0.00 -2.78; Ag 1.43 -2.12 -1.27; Ag 1.43 2.12 -1.27; Ag -1.46 -2.11 -1.27; Ag -1.46 2.11 -1.27; Ag 2.84 0.00 -2.53; Ag -2.87 0.00 -2.54"}, "saddle of the hop in the easiest direction, whose barrier isn't given": {"energy_over_the_lowest_site_eV": 0.19, "nearest_neighbours_A": "2 Ag at 2.76, 1 Ag at 2.78, 1 Ag at 2.97, 1 Ag at 3.01, 1 Ag at 3.24", "height_over_the_clean_slab's_outermost_atom_A": 1.06, "most_displaced_atom_of_the_slab": "Ag, by 0.92 Å, with its neighbours 2 Ag at 2.71, 1 Zr at 2.76, 1 Ag at 2.85, 1 Ag at 2.93 Å", "adatom's_Bader_charge_e": 1.22, "adatom's_Hirshfeld_moment_muB": 1.13, "cell's_moment_muB": 1.41, "change_in_the_work_function_eV": -0.29, "adatom's_rough_share_of_the_motion_along_the_path": 0.47, "atoms_around_the_adatom_A": "Zr 0.00 0.00 0.00; Ag 0.89 -0.26 -2.60; Ag -0.62 2.61 -0.63; Ag -0.64 -2.50 -1.03; Ag 2.16 1.76 -1.02; Ag -1.95 -0.24 -2.28; Ag 2.18 -2.17 -1.00; Ag -3.33 1.81 -1.01"}, "saddle of the hop in another direction": {"energy_over_the_lowest_site_eV": 1.623, "place": "a short bridge, on a row", "nearest_neighbours_A": "2 Ag at 2.69", "height_over_the_clean_slab's_outermost_atom_A": 2.1, "most_displaced_atom_of_the_slab": "Ag, by 0.16 Å", "adatom's_Bader_charge_e": 0.79, "adatom's_Hirshfeld_moment_muB": 2.23, "cell's_moment_muB": 2.66, "change_in_the_work_function_eV": -0.59, "adatom's_rough_share_of_the_motion_along_the_path": 0.93, "atoms_around_the_adatom_A": "Zr 0.00 0.00 0.00; Ag 1.58 0.00 -2.18; Ag -1.58 0.00 -2.18; Ag 0.00 -2.01 -3.38; Ag 0.00 2.01 -3.38; Ag 1.44 -4.06 -2.08; Ag -1.44 -4.06 -2.08; Ag 1.44 4.06 -2.08; Ag -1.44 4.06 -2.08; Ag 4.35 0.00 -2.09; Ag -4.35 0.00 -2.09"}, "end of the exchange": {"nearest_neighbours_A": "1 Ag at 2.86, 2 Ag at 2.87, 2 Ag at 2.88, 2 Ag at 2.91, 1 Ag at 2.94", "height_over_the_clean_slab's_outermost_atom_A": 0.04, "most_displaced_atom_of_the_slab": "Ag, by 2.90 Å, with its neighbours 1 Ag at 2.76, 1 Ag at 2.77, 1 Ag at 2.80, 1 Ag at 2.86, 1 Zr at 2.88 Å", "place": "in the place of the atom that it pushed out", "adatom's_Bader_charge_e": 1.47, "adatom's_Hirshfeld_moment_muB": 0.46, "cell's_moment_muB": 0.68, "change_in_the_work_function_eV": -0.09, "atoms_around_the_adatom_A": "Zr 0.00 0.00 0.00; Ag -1.46 -2.04 -1.38; Ag 1.45 2.06 -1.37; Ag 0.00 0.02 -2.87; Ag 1.62 -2.01 1.27; Ag -1.46 2.07 -1.38; Ag 1.45 -2.04 -1.48; Ag -2.91 0.02 -0.06; Ag 2.94 0.08 0.02; Ag 0.02 -4.02 0.01; Ag 0.00 4.05 -0.04; Ag 2.89 0.02 -2.85; Ag -2.88 0.01 -2.88"}}, "clean_surface": {"work_function_eV": {"r²SCAN+rVV10": 4.19, "PBEsol": 4.29, "RPBE": 3.98}, "top_layer's_d_band_centre_from_the_Fermi_level_eV": {"r²SCAN+rVV10": {"Ag": -4.32}}}, "free_atom": {"moment_muB": {"r²SCAN+rVV10": 4.0, "PBEsol": 4.0, "RPBE": 2.0}, "note": "Each is that method's lowest state, while the real atom has 2 unpaired electrons (by ASE's table)."}, "notes_on_the_results": {"doubts": ["The search met a structure in which the atom has gone beneath the surface, or displaced or reacted with its atoms, and which is 0.66 eV lower in r²SCAN+rVV10. So any barriers are those of a metastable adatom. In r²SCAN+rVV10 that structure is the exchange's end."]}, "run_times": ["r²SCAN+rVV10 relaxation of a bulk metal in the DFT code (1 atoms): 8 s on 8 vCPUs (AMD EPYC).", "r²SCAN+rVV10 relaxation of a clean slab (84 atoms): 518 s on 16 vCPUs (AMD EPYC).", "search for sites and paths on the learned potential PET-MAD-S v1.6.0 (85 atoms): 425 s on 8 vCPUs (Intel Xeon).", "r²SCAN+rVV10 single points that steer the search in the DFT code, 6 runs (85 atoms): 14 to 28 s each on one H100.", "search for sites and paths on the learned potential PET-MAD-S v1.6.0, corrected to the DFT points so far, 3 runs (85 atoms): 265 to 899 s each on 8 vCPUs (AMD EPYC, Intel Xeon).", "r²SCAN+rVV10 points that settle a minimum, and its search for lower states, in the DFT code, 2 runs (85 atoms): 40 to 45 s each on one H100.", "r²SCAN+rVV10 points that settle a saddle, and its search for lower states, in the DFT code, 2 runs (85 atoms): 58 to 91 s each on one H100.", "r²SCAN+rVV10 single point of a clean slab, with the search for lower states, in the DFT code (84 atoms): 584 s on 16 vCPUs (AMD EPYC).", "r²SCAN+rVV10 states of a free atom in the DFT code (1 atoms): 291 s on 8 vCPUs (AMD EPYC).", "r²SCAN+rVV10 single points for the adatom's vibrations in the DFT code, 2 runs (85 atoms): 64 to 80 s each on one H100.", "PBEsol relaxation of a bulk metal in the DFT code (1 atoms): 8 s on 8 vCPUs (AMD EPYC).", "PBEsol relaxation of a clean slab, 2 runs (84 atoms): 24 to 316 s each on 16 vCPUs (AMD EPYC).", "PBEsol single point of a clean slab, with the search for lower states, in the DFT code (84 atoms): 492 s on 16 vCPUs (AMD EPYC).", "PBEsol states of a free atom in the DFT code (1 atoms): 100 s on 8 vCPUs (AMD EPYC).", "PBEsol points that settle a minimum, and its search for lower states, in the DFT code (85 atoms): 40 s on one H100.", "PBEsol points that settle a saddle, and its search for lower states, in the DFT code, 2 runs (85 atoms): 73 to 89 s each on one H100.", "RPBE relaxation of a bulk metal in the DFT code (1 atoms): 8 s on 8 vCPUs (AMD EPYC).", "RPBE relaxation of a clean slab, 2 runs (84 atoms): 24 to 328 s each on 16 vCPUs (AMD EPYC).", "RPBE single point of a clean slab, with the search for lower states, in the DFT code (84 atoms): 362 s on 16 vCPUs (AMD EPYC).", "RPBE states of a free atom in the DFT code (1 atoms): 22 s on 8 vCPUs (AMD EPYC).", "RPBE points that settle a minimum, and its search for lower states, in the DFT code (85 atoms): 41 s on one H100.", "RPBE points that settle a saddle, and its search for lower states, in the DFT code, 2 runs (85 atoms): 44 to 82 s each on one H100."]}